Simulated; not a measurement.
{"formula": "As2Te3", "space_group": "C2/m", "property": "point defect", "of": {"defect": "Cr on As's site", "site": ["As", "4i", 0.295, 0, 0.8586]}, "method": {"name": "HSE06 supercell at one k-point, with the atoms relaxed from where r²SCAN+rVV10 left them after a search in PBEsol, and corrected for its size, with r²SCAN+rVV10's changes of energy in a larger supercell of 100 atoms", "program": "VASP 6.6.1, with our DFT code for the band gap and the permittivities, and pydefect 0.10.1 for the correction", "known_error": "Twelve levels of V to Ni in five semiconductors, none an oxide or halide, lay 0.2 eV too near the valence band on average and up to 0.75; those tests had no larger supercell and no relaxation in the hybrid. This method failed a later check on impurities in Ge, which was that check's only host with a gap under 1 eV. It missed 9 of 19 measured levels, and we allowed at most a fifth. With each missed one put at a band edge, it was off by 31% of the gap on average, and a guess of mid-gap by 24%. That leaves out 11 more, which it hadn't settled or hadn't been run for. This method failed a later check on 3d metals on a host atom's site, though it would have passed without the cases in Ge. It missed 10 of 29 measured levels, and we allowed at most a fifth. With each missed one put at a band edge, it was off by 22% of the gap on average, and a guess of mid-gap by 22%. That leaves out 16 more, which it hadn't settled or hadn't been run for. Of the 14 in hosts other than Ge it missed 1, and was off by 9%, against that guess's 22%."}, "notes": ["Where Cr has a partly filled d or f shell, its levels are less sure, since its starting structures and spins come from semilocal functionals, and a hybrid too can misplace such a shell.", "Only the nearest neighbours are listed, so longer bonds may be left out. An element's sites are numbered in the order in which the structure lists them.", "The remaining notes are on the crystal's structure and ground state.", "Without spin–orbit coupling, a narrow gap in r²SCAN+rVV10 of a compound of Sb, Te, Hg or Tl can be too wide as well as too narrow.", "With spin–orbit coupling a gap in r²SCAN+rVV10 is usually too narrow, so it needn't be nearer the real one than the gap without."], "structure": {"cell": {"a": 14.624, "b": 4.022, "c": 9.994, "beta": 94.77}, "sites": [["As", "4i", 0.1179, 0, 0.4386], ["As", "4i", 0.295, 0, 0.8586], ["Te", "4i", 0.1284, 0, 0.9681], ["Te", "4i", 0.2787, 0, 0.336], ["Te", "4i", 0.465, 0, 0.712]], "relaxed_in": "r²SCAN+rVV10", "starting_structure": "a measured one from the Crystallography Open Database"}, "values": {"host_band_gap_eV": 0.74, "stable_charges": [0], "transition_levels": []}, "ground_state": {"method": "r²SCAN+rVV10", "program": "our DFT code", "energy_above_hull_meV_per_atom": 0, "magnetic_order": "none"}, "notes_on_the_results": {"notes": ["Charges from +3 to −3 were calculated, in a supercell of 50 atoms whose images lie 10.0 Å apart. There, at one mean-value k-point, away from Γ, VASP relaxed 101 defect structures with PBEsol, and then, with r²SCAN+rVV10, the best at each charge that the defect held. A relaxation stops, often at its first step in the second functional, once it is predicted to gain under 4 meV more in the first or 8 meV in the second, and that gain is counted. One that runs out of steps may have up to 50 meV left. The size correction (after Kumagai and Oba) uses a static permittivity of 21 to 137 by axis. Each of two sites of As had its own search through the charges. The numbers here are for the site As2, on which the defect costs least in r²SCAN+rVV10, to within 0.05 eV, at a charge of 0.", "VASP then relaxed the perfect cell and ten of the defect's structures in HSE06, on the same lattice but without dispersion forces. The perfect cell's atoms moved by up to 0.05 Å, which gained 0.10 eV, and the defect's structures were given the same moves beforehand. The valence-band top is the perfect cell's highest level, moved by r²SCAN's step from its k-point to the true top. The gap of 0.74 eV is HSE06's by our DFT code on r²SCAN's structure, less the 0.02 eV by which relaxing narrowed it at the cell's k-point. These values leave out spin–orbit coupling, which narrows the ground state's gap by 0.14 eV.", "With r²SCAN+rVV10, VASP also relaxed the states that are stable or nearly so in a larger supercell, of 100 atoms whose images lie 14.6 Å apart, and corrected them likewise. That changed their energies by +0.18 eV at 0. HSE06 wasn't run in that cell, and its energies at those charges are given the same changes.", "The defect is neutral at every Fermi level, with no level found in the gap. No positive state was found to be stable in the gap. No negative state was found to be stable in the gap.", "Counting from the valence-band top, the study from r²SCAN+rVV10's energies, in HSE06's gap of 0.76 eV on r²SCAN's structure, has no level in the gap.", "At a charge of 0, with three unpaired electrons and 83% of the atoms' spin on one Cr, it has 6 Te at 2.71 to 2.79 Å, where As had 6 Te at 2.73 to 2.97 Å.", "In HSE06 some of the charge is in a band at a charge of +3 and −2, so those are left out.", "The defect's own relaxation in HSE06 gained 0.08 eV at +1, 0.06 eV at 0, 0.19 eV at −1 and 0.08 eV at −3.", "The levels on the other site are only for information, and are from r²SCAN+rVV10's energies in the first supercell, counted from HSE06's valence-band top. On As1 it costs 0.88 eV more in mid-gap, and has (0/−1) at 0.57 eV.", "These further numbers aren't settled. States at a charge of +1 and −1 aren't counted, since some of the charge is in a band. If they are counted, then by HSE06's own states, at +3, +1, 0, −1, −2 and −3, (+1/0) lies 0.19 eV above the valence-band top, and (0/−1) lies 0.15 eV below the conduction-band bottom. The energy of so spread an electron depends on the cell. At its one k-point, the perfect crystal's lowest empty level lies 0.14 eV above the conduction-band bottom, and the electron gains up to 0.09 eV by exchange with itself. The energy of so spread a hole depends on the cell. At its one k-point, the perfect crystal's highest filled level lies 0.13 eV below the valence-band top, and the hole gains up to 0.09 eV by exchange with itself.", "The functionals r²SCAN+rVV10, HSE06 and DD-RSH-CAM agree that this defect stays neutral, with no donor or acceptor level. Further charges may be stable in r²SCAN+rVV10. These results aren't independent: each hybrid starts from r²SCAN+rVV10's structures and spins and tries no other charge, and r²SCAN+rVV10 takes HSE06's band edges."]}, "run_times": {"this_property": ["Our DFT code, r²SCAN single point, 2 runs (10 atoms): 6 s (40 k-points) and 16 s (120 k-points) on 4 vCPUs.", "Our DFT code, r²SCAN single point with band energies, 2 runs (10 atoms, 96 k-points): 3 s (bands at 26 k-points) and 3 s (bands at 141 k-points) on one H100 GPU.", "Our DFT code, r²SCAN single point with band energies, 2 runs (10 atoms, 96 k-points): 7 s (bands at 86 k-points) and 7 s (bands at 70 k-points) on 16 vCPUs (AMD EPYC).", "Our DFT code, r²SCAN single point with band energies (10 atoms, 81 k-points, bands at 4 k-points): 10 s on 4 vCPUs (Intel Xeon 6975P-C).", "Our DFT code, HSE06 single point with band energies (10 atoms, 60 k-points, bands at 12 k-points): 4.5 min on 16 vCPUs (AMD EPYC).", "Our DFT code, r²SCAN DFPT Γ-point phonons, permittivity and Born charges with their ground state (10 atoms, 120 k-points, 1,120-point k-mesh for the density and further k-points of its own for the field's response): 12 s on one H100 GPU.", "pydefect, finite-size charge corrections, 118 runs: 2 to 5 s each on 4 vCPUs, summing to 5.0 min.", "Its runs, timed or not, include those on the perfect crystal, and the semilocal search for the defect's structures."]}}